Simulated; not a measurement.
{"formula": "BaPt2Sb2", "space_group": "C2/m", "property": "optical response and colour of a metal", "method": {"name": "r²SCAN+rVV10", "program": "dft", "known_error": "In our tests on 21 metals, its reflectance near 633 nm missed the measured one by 4 percentage points in the median, but by 19 to 28 in copper, TiN and AuAl₂, and in an earlier test by 38 in VN."}, "notes": ["The spectrum is that of independent particles, without local fields or spin–orbit coupling. The free electrons' damping isn't calculated, but taken as 0.1 eV. The transitions between bands are smeared by 0.1 eV, and their lifetimes, which would smooth peaks and dips, are left out.", "A reflectance is a flat surface's at normal incidence, and the colour is that of its mirror reflection in daylight. They and ε are means over polarisations. The film is free-standing and has that mean ε, and the sunlight is AM1.5G. The sphere is far smaller than the wavelength, and a value for a range is a mean over photon energy.", "The lowest plasmon is taken as the first energy at which ε₁ rises through zero with an ε₂ under 2, or under 5 if that zero is sharp. The strongest peak of energy loss can lie far higher. Over 8 eV ε₁ often grazes zero, so the plasmon can be many eV wide, and another zero could have counted. Its energy hasn't been tested against measurement.", "The remaining notes are on the crystal's structure and ground state.", "A crystal with this formula and space group has been made, but this one began from another, predicted structure, and needn't have the same arrangement of atoms."], "structure": {"cell": {"a": 11.905, "b": 4.629, "c": 4.982, "beta": 113.82}, "sites": [["Ba", "2a", 0, 0, 0], ["Pt", "4i", 0.243, 0, 0.824], ["Sb", "4i", 0.3487, 0, 0.4275]], "relaxed_in": "r²SCAN+rVV10", "starting_structure": "a guess, made by putting other elements into another crystal's structure, and relaxing or resizing it with learned potentials"}, "values": {"unscreened_plasma_energy_of_free_electrons_eV": 3.8, "least_unscreened_plasma_energy_over_polarisations_eV": 3.08, "polarisation_of_plasmon_and_onset": "in the direction in which the crystal conducts best", "lowest_plasmon_eV": 11.96, "interband_onset_eV": null, "reflectance_percent": {"450 nm": 36, "550 nm": 43, "633 nm": 47, "650 nm": 48}, "permittivity_at_633_nm": {"ε1": 0.97, "ε2": 14}, "interband_ε2": {"0.5 eV": 32, "0.75 eV": 22, "1 eV": 21, "1.25 eV": 20, "1.5 eV": 18, "2 eV": 13, "3 eV": 9.7, "5 eV": 7.8}, "colour_CIELAB": {"L*": 71, "a*": 2, "b*": 8, "C*": 8}, "sunlight_absorbed_by_an_opaque_piece_percent": 51, "daylight_through_a_10_nm_film_percent": 36, "width_of_hyperbolic_range_eV": 0.0, "absorption_of_a_small_sphere_in_water_um2_per_um3": {"400 to 700 nm": 19, "700 to 1350 nm": 7.3}, "mean_interband_ε2_from_800_to_2500_nm": 22}, "ground_state": {"method": "r²SCAN+rVV10", "program": "dft", "energy_above_hull_meV_per_atom": 41, "magnetic_order": "none"}, "notes_on_the_results": {"notes": ["The free electrons' plasma energy is 3.80 eV (4.3 along b, 3.9 at 15° from c and 3.1 at 39° from a). The plasmon is given for light polarised in the direction in which the crystal conducts best. That polarisation's ε₁ first rises through zero at 1.13 eV, but with an ε₂ of 19 that is too damped to count as a plasmon. The lowest zero that is sharp, or has little loss, is the plasmon at 11.96 eV.", "Up to 8 eV, the mean ε₂ of the transitions between bands has a local peak of 33 at 0.4 eV. For light polarised in the direction in which the crystal conducts best, the ε₂ of the transitions between bands is already over 1 at 0.3 eV, the lowest energy that is looked at, so no onset is given. A clear window, in which it stays under 1 just above the plasmon, is looked for only where the plasmon lies under 5 eV.", "At 633 nm, by axis, ε is −3.3 + 11i at 3° from a, 2.6 + 15i along b and 3.6 + 15i nearly perpendicular to the ab plane.", "The absorption of a small sphere of it in water has no strong, clear peak between 0.5 and 5 eV, but rises to 56 μm² per μm³ by 5 eV. The sphere's plasmon needs ε₁ near −3.5 and a small ε₂.", "From 4.11 eV to 7.08 eV, ε₁ is negative for one polarisation and positive for another, and that is the widest of several such stretches. But to count as hyperbolic it has to be larger in size than ε₂ in both, and no such range is 0.05 eV wide. Within that stretch it comes nearest at 5.60 eV, where ε is −1.4 + 6.4i at 5° from c and 1.9 + 6.5i nearly perpendicular to the bc plane.", "The remaining notes are on the crystal's structure and ground state.", "The crystal lies 41 meV per atom above another structure of this formula, one from our own calculations in space group C2/m too but with its atoms arranged differently."]}, "run_times": {"this_property": ["r²SCAN+rVV10 single point with independent-particle optics (5 atoms, 480 k-points, 90 bands, k·p interpolation between the k-points): 84 s on 4 vCPUs (Intel Xeon)."]}}